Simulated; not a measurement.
{"material": "amorphous Sc₂O₃", "defect": "interstitial Al", "method": "These results are calculated by density functional theory, in the hybrid HSE06 unless a key names another functional. The film is modelled by 6 periodic cells, with no surface, which were chosen from 11 for a low energy and a wide gap. First the learned potential PET-MAD-S 1.6 quenched them from the melt at about 300 K/ps, with springs to keep hot anions from pairing. r²SCAN then aged each by keeping whichever of over 100 local disturbances lowered it, and r²SCAN+rVV10 relaxed it to zero stress. Plain r²SCAN then relaxed its atoms once more. Each site is a random hollow of a cell. The film only relaxes about the defect, and isn't melted or annealed with it, so an impurity that was there during growth may be bonded otherwise. The search can move the defect by a bond or more, and to another place at each charge. Our plane-wave PAW DFT code relaxed each charge at fixed volume and spin, first in r²SCAN (500 eV) from distorted starts and from the neighbouring charges' structures, and then in HSE06 (450 eV) from the best of those, at Γ. Spin–orbit coupling and zero-point motion are left out. Charged cells have Kumagai and Oba's correction, and vertical levels that of Gake et al., both in our own code, with the film's dielectric constants from perturbation theory in r²SCAN, at Γ in one to three of its cells.", "known_error": "In our tests, mostly on vacancies, H and main-group guests in oxides and nitrides, a site's thermodynamic level in HSE06 moved by 0.05 eV in VASP at the same structures (root mean square), by 0.2 in a cell four times as large, and by 0.2 with 60% more starts, which moved a mean of six sites by 0.1. Most hardly moved, and a few by 1 eV or more. Those starts moved HSE06's vertical levels by 0.4 eV, and formation energies in both HSE06 and r²SCAN by 0.2, apart from two sites in Si₃N₄. Where we compared them, HSE06's gaps of such cells lay from about 1.5 eV under measured ones (SiO₂ and AlN) to about 1 over (Nb₂O₅), so whether a level near an edge is in a real film's gap isn't settled.", "check_against_measurements": "In HSE06, eleven vertical levels in amorphous oxides were 0.9 eV from measured absorption, photoemission and detrapping energies (root mean square), which misses our bar of 0.6, though an absorption also has the attraction that these leave out. The error in a change was 1.2 eV, against 2.1 for predicting none. HSE06's thermodynamic levels in two silicate glasses failed against redox potentials in melts: under 80% of pairs were in order, and changes were worse than predicting none. A melt compensates each charge and these cells don't, and the errors follow the defect's charge, by about 1 eV for each unit.", "definitions": "A level is the Fermi level at which two relaxed charges are equal in energy, whatever barrier lies between them. A vertical level keeps the atoms of its first charge, and has no attraction between electron and hole. Each method's edges are its own highest filled and lowest empty levels of the same cell with nothing added. They can be tail states, and they and the film's own traps can lie on the miscoordinated atoms that a fast quench leaves. U is the level at which a charge gains an electron less that at which it loses one. It is given only at sites where every carrier is on or beside the defect, and the spin on the Al changes in both steps with no bond between anions made or broken, so its mean needn't be the difference of the mean levels. A carrier counts as spread if under about half of it lies in a sphere of 15 atoms' volume. So small a cell can't hold a shallow, hydrogen-like state. A state with no unpaired electron is spin-restricted. Each method has its own state of each charge, which is the lowest that it found, except that one with a spread carrier has to be 0.7 eV lower to count, and one with a carrier trapped elsewhere 0.5 eV. Charges that weren't tried can be lower, as the film itself can trap further carriers. A bond is any contact within 0.45 Å of the covalent radii's sum that no third atom bridges at over 80°. Formation energies have the Fermi level at the method's own valence edge, and exchange atoms with fcc Al. They leave out what the glass itself gained, where undoing the defect shows a gain. If the Al held all the change, its formal valence would be the charge. An atom's spin or share is that in its Voronoi cell.", "charges_tried": ["+3", "+2", "+1"], "site": "5 of 6", "place_angstrom": [9.24, 8.65, 8.56], "the_host_cells_atoms_by_number_of_bonds_in_r2scan": {"O": {"3": 8, "4": 53, "5": 2}, "Sc": {"5": 11, "6": 26, "7": 5}}, "structure_before_relaxing_made_from_the_r2scan_host": {"lattice_angstrom": [[10.518, -0.123, 0.108], [-0.118, 10.982, 0.083], [0.105, 0.084, 10.846]], "positions_angstrom": {"O1": [6.5, -0.03, 3.46], "O2": [6.84, 2.67, 5.05], "O3": [3.23, 4.29, 2.77], "O4": [3.95, -0.95, 3.33], "O5": [5.04, 7.86, 0.3], "O6": [5.99, 0.11, 6.39], "O7": [1.18, 1.28, 5.27], "O8": [9.23, 2.09, 10.16], "O9": [8.89, 8.97, 6.63], "O10": [5.4, 5.91, -1.46], "O11": [10.9, 10.58, 10.19], "O12": [6.25, -0.32, 0.74], "O13": [9.0, -0.37, 1.39], "O14": [6.27, 8.39, 5.98], "O15": [8.16, 3.49, 7.5], "O16": [5.26, 9.25, 8.31], "O17": [3.16, 1.71, 8.37], "O18": [5.86, 2.42, 2.44], "O19": [6.55, 3.13, 10.33], "O20": [8.63, 0.66, 7.03], "O21": [10.67, 5.75, 2.15], "O22": [0.53, 10.8, 7.45], "O23": [5.48, 3.18, 7.77], "O24": [0.5, 2.74, 8.07], "O25": [7.52, 6.22, 3.82], "O26": [0.6, 2.98, 2.21], "O27": [2.74, 4.35, 7.74], "O28": [1.46, 2.12, 10.8], "O29": [7.48, 7.95, 8.78], "O30": [11.72, 0.1, 1.99], "O31": [9.42, 0.78, 4.06], "O32": [5.35, 4.83, 4.64], "O33": [3.49, 9.95, 0.95], "O34": [5.79, 8.33, 3.07], "O35": [3.35, 1.62, 3.09], "O36": [3.02, 10.1, 9.26], "O37": [5.55, 5.5, 1.45], "O38": [8.7, 8.67, 3.5], "O39": [9.23, 3.96, 4.58], "O40": [8.34, 5.58, 9.3], "O41": [8.46, 2.61, 1.83], "O42": [0.13, 5.57, 7.64], "O43": [3.38, 10.1, 5.92], "O44": [1.27, 3.91, 5.24], "O45": [11.55, 6.57, 4.77], "O46": [8.19, 5.34, 1.13], "O47": [3.52, 7.18, 3.81], "O48": [-0.1, 8.02, 9.47], "O49": [8.73, 6.26, 6.18], "O50": [6.28, 5.56, 6.9], "O51": [2.6, 6.85, 1.38], "O52": [7.87, 8.06, 0.92], "O53": [2.52, 6.78, 9.68], "O54": [5.7, 11.73, 9.17], "O55": [8.25, 10.55, 9.48], "O56": [1.39, 8.05, 7.1], "O57": [3.48, 4.03, 10.62], "O58": [3.83, 2.79, 5.69], "O59": [3.76, 6.68, 6.73], "O60": [0.93, 9.63, 4.45], "O61": [-0.04, 8.36, 1.3], "O62": [3.76, 12.43, 0.53], "O63": [0.44, 4.79, 10.35], "Sc64": [4.93, 9.73, 10.27], "Sc65": [2.27, 8.16, 5.33], "Sc66": [4.77, 0.51, 2.03], "Sc67": [1.0, 6.9, 11.03], "Sc68": [4.08, 6.03, 10.86], "Sc69": [-0.15, 9.83, 2.69], "Sc70": [2.46, 0.13, 4.19], "Sc71": [1.27, 9.39, 8.56], "Sc72": [10.0, 0.84, 8.66], "Sc73": [1.88, 3.52, 9.44], "Sc74": [7.03, 6.83, 10.56], "Sc75": [2.06, 2.59, 6.62], "Sc76": [2.07, 5.88, 3.12], "Sc77": [4.53, 3.13, 3.89], "Sc78": [4.14, 10.96, 7.67], "Sc79": [3.9, 8.4, 2.1], "Sc80": [8.91, 6.89, 2.31], "Sc81": [9.2, 7.08, 8.05], "Sc82": [5.51, 6.31, 3.33], "Sc83": [9.27, 9.21, -0.13], "Sc84": [2.1, 6.3, 7.84], "Sc85": [7.44, 4.71, 5.33], "Sc86": [7.19, 9.55, 2.24], "Sc87": [7.39, 1.07, 10.39], "Sc88": [6.74, 4.52, 8.58], "Sc89": [9.63, 4.0, 8.81], "Sc90": [10.09, -0.31, 5.8], "Sc91": [7.99, 7.82, 5.19], "Sc92": [4.67, 2.43, 9.55], "Sc93": [5.48, 7.33, 7.62], "Sc94": [4.44, 4.57, 6.56], "Sc95": [2.24, 11.23, 10.89], "Sc96": [7.3, 9.84, 7.71], "Sc97": [10.63, 2.53, 4.25], "Sc98": [6.94, 1.9, 6.86], "Sc99": [2.62, 2.8, 1.51], "Sc100": [7.62, 1.66, 3.51], "Sc101": [6.74, 3.82, 1.28], "Sc102": [9.84, 4.16, 1.33], "Sc103": [5.27, 9.84, 4.9], "Sc104": [-0.06, 5.33, 5.59], "Sc105": [-0.33, 1.41, 0.99], "Al106": [9.24, 8.65, 8.56]}}, "gap_in_hse06_ev": 5.32, "gap_in_r2scan_ev": 4.04, "levels": [{"charges": "+3/+2", "above_valence_edge_in_hse06_ev": 5.05, "below_conduction_edge_in_hse06_ev": 0.27, "above_valence_edge_in_r2scan_ev": 4.19}, {"charges": "+2/+1", "above_valence_edge_in_hse06_ev": 3.29, "below_conduction_edge_in_hse06_ev": 2.03, "above_valence_edge_in_r2scan_ev": 2.61}, {"charges": "+3/+1", "above_valence_edge_in_hse06_ev": 4.17, "below_conduction_edge_in_hse06_ev": 1.15, "above_valence_edge_in_r2scan_ev": 3.4}], "vertical_levels": [{"from_charge": "+2", "to_charge": "+3", "above_valence_edge_in_hse06_ev": 1.52, "below_conduction_edge_in_hse06_ev": 3.8}, {"from_charge": "+2", "to_charge": "+1", "above_valence_edge_in_hse06_ev": 4.43, "below_conduction_edge_in_hse06_ev": 0.89}, {"from_charge": "+1", "to_charge": "+2", "above_valence_edge_in_hse06_ev": 2.1, "below_conduction_edge_in_hse06_ev": 3.23}], "u_by_charge_in_hse06_ev": {"+2": -1.76}, "states_in_hse06": [{"charge": "+3", "unpaired_electrons": 0, "lowest_of_the_charges_tried_at_fermi_levels": "below 4.17 eV", "formation_energy_in_r2scan_ev": -9.15, "correction_included_in_hse06_ev": 1.02, "bonds_of_the_added_Al": "O at 1.75, O at 1.76, O at 1.77, O at 1.78 Å", "unpaired_electrons_tried_in_either_method": [0], "starts": {"HSE06": 1, "r²SCAN": 8}, "largest_force_ev_per_angstrom": 0.034, "relaxed_positions_of_atoms_that_moved_over_0.15_angstrom": {"O1": [6.35, -0.08, 3.36], "O3": [3.25, 4.11, 2.76], "O4": [3.65, -1.54, 3.8], "O6": [5.96, 0.29, 6.52], "O7": [1.09, 1.43, 5.3], "O9": [8.02, 9.85, 5.81], "O14": [5.53, 8.3, 5.67], "O15": [8.16, 3.7, 7.43], "O16": [5.38, 9.31, 8.41], "O20": [8.61, 0.94, 7.24], "O22": [0.15, 10.47, 7.38], "O23": [5.48, 3.35, 7.82], "O25": [7.6, 6.25, 4.06], "O29": [7.58, 8.04, 7.68], "O31": [9.41, 0.97, 3.93], "O32": [5.44, 4.7, 4.63], "O33": [3.53, 9.94, 1.16], "O34": [5.8, 8.15, 2.8], "O35": [3.42, 1.38, 3.19], "O39": [9.3, 4.12, 4.7], "O40": [8.34, 5.69, 9.41], "O43": [3.37, 10.59, 6.07], "O44": [1.37, 4.15, 5.03], "O45": [11.82, 6.81, 4.78], "O46": [8.13, 5.35, 1.31], "O47": [3.74, 6.75, 3.75], "O49": [9.55, 7.29, 6.04], "O50": [6.45, 5.68, 6.82], "O54": [5.8, 11.9, 9.11], "O56": [1.68, 8.17, 6.9], "O59": [3.84, 6.59, 6.84], "O60": [0.52, 9.74, 4.62], "Sc65": [3.39, 7.88, 5.33], "Sc69": [-0.3, 9.87, 2.7], "Sc70": [2.36, 0.06, 4.36], "Sc74": [6.89, 6.65, 10.94], "Sc76": [2.1, 5.68, 3.16], "Sc78": [4.14, 11.15, 7.82], "Sc79": [3.86, 8.25, 2.18], "Sc81": [9.23, 7.01, 8.17], "Sc82": [5.67, 6.21, 3.31], "Sc88": [6.78, 4.67, 8.58], "Sc90": [9.78, 0.04, 5.75], "Sc91": [7.72, 7.99, 5.33], "Sc93": [5.6, 7.42, 7.65], "Sc96": [7.25, 10.1, 7.73], "Sc98": [6.92, 2.02, 6.97], "Sc103": [5.23, 10.17, 5.06], "Sc104": [0.01, 5.47, 5.52], "Al106": [11.04, 8.14, 5.66]}}, {"charge": "+2", "unpaired_electrons": 1, "carriers": "on or beside the defect", "formation_energy_in_r2scan_ev": -4.96, "correction_included_in_hse06_ev": 0.6, "bonds_of_the_added_Al": "O at 1.75, O at 1.76, O at 1.78, Sc at 3.23 Å", "atoms_with_most_spin": [{"atom": "Al106", "spin": 0.43}, {"atom": "Sc91", "spin": 0.11, "from_the_added_atom_angstrom": 3.2, "bonds": "O at 2.01, O at 2.04, O at 2.17, O at 2.18, O at 2.23, O at 2.37, Al at 3.23 Å"}], "other_minima": [{"uncorrected_energy_over_this_in_hse06_ev": -0.37, "unpaired_electrons": 1, "carriers": "some trapped elsewhere in the film"}], "unpaired_electrons_tried_in_either_method": [1], "starts": {"HSE06": 2, "r²SCAN": 15}, "largest_force_ev_per_angstrom": 0.029, "relaxed_positions_of_atoms_that_moved_over_0.15_angstrom": {"O1": [6.55, 0.05, 3.34], "O4": [4.05, -1.05, 3.55], "O6": [5.93, 0.36, 6.55], "O9": [7.77, 9.88, 5.7], "O10": [5.5, 6.02, -1.4], "O11": [10.97, 10.54, 10.06], "O14": [5.63, 8.2, 5.64], "O15": [8.19, 3.64, 7.53], "O20": [8.62, 0.88, 7.14], "O22": [0.16, 10.46, 7.3], "O29": [7.63, 8.08, 7.68], "O31": [9.43, 0.92, 3.92], "O34": [5.83, 8.24, 2.79], "O43": [3.45, 10.22, 6.08], "O44": [1.35, 4.02, 5.12], "O45": [11.29, 6.68, 4.66], "O46": [8.12, 5.34, 1.29], "O56": [1.66, 8.09, 6.78], "O59": [3.87, 6.63, 6.87], "Sc65": [3.56, 8.12, 5.56], "Sc70": [2.51, 0.09, 4.4], "Sc74": [6.88, 6.68, 11.0], "Sc78": [4.13, 11.11, 7.79], "Sc81": [9.18, 6.88, 8.1], "Sc90": [9.72, -0.1, 5.68], "Sc91": [7.81, 7.9, 5.32], "Sc93": [5.67, 7.35, 7.7], "Sc96": [7.21, 10.1, 7.74], "Sc98": [6.96, 2.08, 6.9], "Sc103": [5.62, 10.17, 5.04], "Al106": [11.02, 8.16, 5.55]}}, {"charge": "+1", "unpaired_electrons": 0, "carriers": "on or beside the defect", "lowest_of_the_charges_tried_at_fermi_levels": "above 4.17 eV", "formation_energy_in_r2scan_ev": -2.34, "correction_included_in_hse06_ev": 0.21, "bonds_of_the_added_Al": "O at 1.80, O at 1.81, O at 1.83, Sc at 3.00, Sc at 3.25 Å", "unpaired_electrons_tried_in_either_method": [0, 2], "starts": {"HSE06": 1, "r²SCAN": 32}, "largest_force_ev_per_angstrom": 0.034, "relaxed_positions_of_atoms_that_moved_over_0.15_angstrom": {"O1": [6.55, 0.05, 3.33], "O4": [4.07, -1.04, 3.53], "O6": [5.92, 0.35, 6.56], "O9": [7.71, 9.88, 5.69], "O14": [5.58, 8.18, 5.63], "O20": [8.61, 0.83, 7.14], "O22": [0.27, 10.6, 7.32], "O29": [7.62, 8.07, 7.66], "O34": [5.83, 8.25, 2.77], "O43": [3.46, 10.22, 6.07], "O45": [11.33, 6.66, 4.72], "O46": [8.13, 5.34, 1.27], "O56": [1.7, 8.12, 6.79], "O59": [3.86, 6.61, 6.85], "Sc65": [3.52, 8.12, 5.55], "Sc70": [2.53, 0.07, 4.39], "Sc74": [6.88, 6.68, 10.99], "Sc78": [4.12, 11.1, 7.79], "Sc81": [9.2, 6.91, 8.05], "Sc90": [9.72, -0.2, 5.7], "Sc91": [7.96, 7.91, 5.35], "Sc93": [5.66, 7.34, 7.64], "Sc96": [7.19, 10.08, 7.74], "Sc98": [6.96, 2.06, 6.92], "Sc103": [5.63, 10.14, 5.04], "Al106": [10.94, 8.18, 5.61]}}]}